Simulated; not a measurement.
{"fragment": "CHCCHCCF2", "formula": "C5H2F2", "face": "θ-CuAl₂(101)", "about": "Part of a network of reactions for the thermal atomic layer deposition of CuAl2 on itself. The slab was cut from the crystal at rev-vdW-DF2's lattice (a = 6.044, c = 4.870 Å), and is 6.3 Å thick, with its lowest 42% of atoms held and Al and Cu outermost. In rev-vdW-DF2 its surface energy is 20% above that of the lowest face that was tried, (001), at chemical potentials midway between those of the film's equilibria with its two neighbouring solids. In rev-vdW-DF2's tests of this slab with Cl, CO and an adatom, a finer k-mesh than the energies' moved an energy of adsorption by up to 0.03 eV (2.5%), a wider cell (where the site was the same) by 0.01 eV (1.1%), and more held layers by 0.11 eV (10.4%), where the percentages are of those energies' mean size. By rev-vdW-DF2's static energies this ending would take up more Al even at the film's Al-poor limit, so a lone fragment here binds to a face that would probably be partly covered. The film is taken to be this form of the crystal, though it may grow in another, or be amorphous.", "method": "Plane-wave PAW DFT. rev-vdW-DF2 made the structures and vibrations, from starts that learned potentials proposed, and r²SCAN+rVV10, optB88-vdW and RPBE are single points on those structures. optB88-vdW is close kin to rev-vdW-DF2, so their agreement shows little, and RPBE has no dispersion, so it binds large fragments too weakly. A star marks what is adsorbed. Each fragment is alone in its cell on a clean face, where a film that grows is crowded and rough. Energies are electronic, with no zero-point energy unless they say so. The slab is Al48Cu24, with its lowest 30 atoms held, in a cell of 1.41 nm² by 22.5 Å, with a dipole correction. Its k-mesh is 2×2 shifted for structures and 3×3 shifted for energies, which are extrapolated from a Gaussian smearing of 0.2 eV. Each energy had a search for lower electronic states. rev-vdW-DF2's also tested for a magnet, and the other methods have spin only where it found one. Free molecules and solids were relaxed in rev-vdW-DF2 too, in cells and meshes of their own, and each method has one cutoff for them and the slab. Atoms count as bonded within 1.22 times the sum of their covalent radii plus 0.1 Å, and hollows of different stacking aren't told apart. Wavenumbers are with the slab held still, so by the reduced mass the stretch of a bond to one of its atoms is too low, by up to about half where that atom is much the lighter.", "search": "The learned potential PET-MAD relaxed 112 starts, which were made by docking it at random sites. It then tried 96 changes to the lowest. Another learned potential relaxed 144 more starts. DFT relaxed 5 of the proposed structures.", "known_errors": ["Against 9 binding energies of H, O and small molecules on Ru, Rh and Ir, derived from measurements, the mean absolute error was 0.33 eV (29% of the mean size) in rev-vdW-DF2, 0.49 (43%) in r²SCAN+rVV10, 0.33 (29%) in optB88-vdW and 0.29 (25%) in RPBE. In rev-vdW-DF2, all of them were too strong. RPBE's error is mostly that of NH₃ and two alkanes, which it binds too weakly or not at all. In rev-vdW-DF2, 7 differences between them of over 0.2 eV (0.61 on average) were 25% off, and 100% had the right sign. So rev-vdW-DF2 missed our pass mark (0.2 eV and 25%, with differences under 50% off and 85% right in sign). Trends between faces are barely tested. No measured case had a halogen, a precursor or a large ligand, or was on Mo or a compound.", "A random 75 early fragments were searched again, about three times as hard and from another seed. In rev-vdW-DF2 that found a state over 0.1 eV lower (3% of a mean formation energy) in 6 of them, by at most 0.8 eV. The larger ones among them had had about 50 to 65 starts on PET-MAD, where later ones have 112."], "first_starts_that_became_something_else_on_PET-MAD": {"CHCCHCCF* + F*": 25, "CHCCHCC* + 2 F*": 6, "cyclo[CCFCHCCH]* + F*": 1}, "adsorption_energy_eV": {"reaction": "CHCCHCCF2(g) → CHCCHCCF2*", "rev-vdW-DF2": -3.09, "r²SCAN+rVV10": -3.39, "optB88-vdW": -3.18, "RPBE": -1.79, "range": "1.60 eV, 56% of their mean size (0.30 eV without RPBE)", "signs": "agree"}, "formation_energy_eV": {"reaction": "5 CH4(g) + 2 HF(g) → CHCCHCCF2* + 10 H2(g)", "rev-vdW-DF2": 8.11, "r²SCAN+rVV10": 8.91, "optB88-vdW": 7.86, "RPBE": 9.91, "range": "2.05 eV, 24% of their mean size (1.05 eV without RPBE)", "signs": "agree"}, "desorption": {"about": "Whole, by detailed balance with an ideal gas, assuming that every collision sticks with no barrier, on 15 sites a nm². It may react sooner. The adsorbate's atoms vibrate harmonically on a rigid slab, with imaginary modes and those under 50 cm⁻¹ raised to that, which understates the entropy of what is loosely bound.", "°C": [200, 300, 400], "rev-vdW-DF2_zero_point_change_on_adsorbing_eV": 0.02, "free_energy_of_adsorption_at_10_Pa_eV": {"rev-vdW-DF2": [-1.53, -1.2, -0.88], "r²SCAN+rVV10": [-1.83, -1.5, -1.18], "optB88-vdW": [-1.62, -1.3, -0.97], "RPBE": [-0.24, 0.09, 0.42]}, "log10_rate_constant_per_s": {"rev-vdW-DF2": [-12.4, -6.7, -2.8], "r²SCAN+rVV10": [-15.6, -9.4, -5.0], "optB88-vdW": [-13.4, -7.5, -3.5], "RPBE": [1.4, 4.7, 6.9], "range": [17.0, 14.1, 11.9], "range_without_RPBE": [3.2, 2.7, 2.2]}}, "in_rev-vdW-DF2": {"bonded": "C to 1 Al and 1 Cu (×2); C to 1 Al (×2)", "bonds_to_the_slab_Å": {"C1–Al(s)": [2.01], "C1–Cu(s)": [2.21], "C3–Al(s)": [2.06], "C3–Cu(s)": [2.12], "C6–Al(s)": [1.97], "C7–Al(s)": [2.14]}, "own_bonds_Å": {"C1–H2": 1.1, "C1–C3": 1.38, "C3–C4": 1.47, "C4–H5": 1.1, "C4–C6": 1.36, "C6–C7": 1.48, "C7–F8": 1.41, "C7–F9": 1.39}, "bader_charge_e": -2.76, "bader_charges_e": {"C1": -0.73, "H2": 0.04, "C3": -0.67, "C4": -0.05, "H5": 0.06, "C6": -0.67, "C7": 0.53, "F8": -0.64, "F9": -0.64}, "work_function_eV": {"clean": 4.6, "with_it": 4.92}, "d_band_centre_of_the_bonded_atoms_when_clean_eV": -3.3, "largest_move_of_a_slab_atom_Å": 0.72, "wavenumbers_cm-1": "57 133 162 176 210 235 264 311 355 393 450 524 545 570 717 811 825 876 910 968 1085 1111 1208 1393 1464 2957 2986", "poses_and_their_eV_above_it_on_the_structures_mesh": [["C to 1 Al and 1 Cu (×2); C to 1 Al", -0.04], ["C to 1 Al and 1 Cu (×2); C to 1 Al (×2)", 0.0], ["C to 2 Al and 1 Cu; C to 2 Al; C to 1 Cu; C to 1 Al and 1 Cu", 0.04], ["C to 1 Al and 1 Cu (×2); C to 1 Al", 0.14]], "structure_Å": "C1 0.00 0.00 1.38; H2 -0.44 -0.28 2.35; C3 1.28 -0.43 1.07; C4 2.28 -1.20 1.82; H5 2.82 -0.68 2.61; C6 2.66 -2.44 1.40; C7 3.91 -3.14 1.79; F8 3.63 -4.39 2.39; F9 4.65 -2.45 2.74; Cu(s) 0.03 -1.37 -0.36; Al(s) -1.04 1.06 0.02; Al(s) 2.19 0.31 -0.62; Al(s) 1.72 -3.19 -0.15; Al(s) 4.95 -3.43 -0.06"}, "run_times": ["a search for a fragment's poses with the learned potential PET-MAD (81 atoms): 1,087 s on 16 vCPUs (Intel Xeon).", "relaxations with a learned potential, and not DFT (81 atoms): 27 s on one shared H100.", "rev-vdW-DF2 relaxation of a slab, 6 runs (72 to 81 atoms): 53 to 343 s each on 16 vCPUs (AMD EPYC, Intel Xeon).", "rev-vdW-DF2 single point on a slab, with a search for lower electronic states, 4 runs (72 to 81 atoms): 18 to 528 s each on 16 vCPUs (AMD EPYC, Intel Xeon).", "r²SCAN+rVV10 single point on a slab, with a search for lower electronic states, 2 runs (72 to 81 atoms): 152 to 257 s each on 16 vCPUs (Intel Xeon).", "optB88-vdW single point on a slab, with a search for lower electronic states, 2 runs (72 to 81 atoms): 28 to 47 s each on 16 vCPUs (AMD EPYC).", "RPBE single point on a slab, with a search for lower electronic states, 2 runs (72 to 81 atoms): 21 to 89 s each on 16 vCPUs (AMD EPYC).", "rev-vdW-DF2 force constants of an adsorbate by finite differences in the DFT code, 2 runs (81 atoms): 336 to 477 s each on 16 vCPUs (AMD EPYC)."]}